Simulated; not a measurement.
{"defect": "interstitial O", "stack": "monoclinic HfO₂(001) between Ti₃AlC(001) electrodes", "series": ["Interstitial O, in a stack of monoclinic HfO₂(001) between Ti₃AlC(001) electrodes, by its depth"], "model": "The clean cell has 276 atoms and an area of 132 Å², with sides of 11.5 and 11.6 Å. It repeats the electrode and the oxide with no vacuum, so it's a shorted capacitor with two interfaces, whose outer planes of metal are 18.8 Å apart. The electrode is 5 atomic planes of cubic antiperovskite Ti₃AlC(001), ending in its planes of Ti and Al, as a stand-in for TiAlC. It's strained by −1.7% and −3.0% in the plane, to fit the oxide, which has r²SCAN's lattice. The oxide has its exact formula, with no further oxygen for the electrode. From interface 1 to 2, its planes of 10 cations have 10, 20, 20, 20, 20, 20 and 10 O atoms before, between and after them. The learned potential PET-MAD annealed its faces from 2200 K, with springs that kept the electrode whole and the layers from mixing. r²SCAN took the lowest of 2 such stacks, tried 14 local disturbances on it (none of the last round lowered it by over 0.06 eV), and relaxed its atoms and period. It is one model, and a real interface has many structures.", "method": "Plane-wave PAW DFT, with waves that fade out about a cutoff of 510 eV and end at 561, a shifted 2×2×1 k-mesh and 0.2 eV of Gaussian smearing, extrapolated to none. The meta-GGA r²SCAN and the screened hybrid HSE06 each relaxed all the atoms, and the meta-GGA LAK is a single point on r²SCAN's structures. Each functional's last run had a search for lower electronic states, and a free spin unless a note says otherwise. A hybrid gives the oxide the widest gap of these, and is the least suited to the metal. The learned potential PET-MAD relaxed 40 starts at this site. r²SCAN relaxed 3 of the resulting forms, and then the lowest with its ions moved as for a higher and a lower charge. HSE06 began from r²SCAN's lowest, from any near rival of another charge, and with those moves if a level lay near the Fermi level. Before r²SCAN's lowest form was chosen, another learned potential relaxed 64 distortions of the best so far, which gave no new form to try. The lattice is the clean stack's. Every formation energy includes r²SCAN's step to a 4×4×1 mesh, which is −0.00 eV. The oxide's band edges are its bulk's in the same functional, lined up by the potential at its inner atoms. The cell is neutral, so any charge on the defect comes from the electrodes, whose Fermi level sets it. Every value is for this cell's 7.5 × 10¹³ defects per cm², with no correction to a lone defect. Inside the oxide that density favours smaller charges, lowers a positive defect's levels and raises a negative one's. No value has vibrations or temperature.", "known_errors": "Against 10 measured barriers for electrons, in stacks with stoichiometric interfaces, HSE06 was 1.34 eV off on average (42% of their size), mostly too low. That failed our check, as it did no better between like cases than predicting no change. Against 8 measured barriers for electrons, in stacks with oxidised interfaces, HSE06 was 0.80 eV off on average (25% of their size), mostly too low. That failed our check, as it did no better between like cases than predicting no change. A defect's shift of the barrier had the measured sign in 9 of 9 cases in HSE06, as a median over sites, though 7 of those medians were under 0.1 eV. No formation energy or size of a shift was checked. Where this model's barriers differ from a real gate's, a defect inside the oxide can take another charge there, and its energy differs by about its charge times that. In r²SCAN, doubling the cell's area (at one k-point) lowered the formation energies of charged defects inside the oxide by 0.07 to 0.21 eV in HfO₂ (four cases, averaging 3.5% of their mean size) and by 0.4 to 0.5 eV in SiO₂ (three, 23%). It moved two in amorphous Al₂O₃ by −0.1 and +0.7 eV, the second of which had rebuilt the small cell's glass, and two at an interface by up to 0.06 eV. A harder search, from other random starts, agreed within 0.02 eV in 22 of 23 sampled cases, and lowered one O vacancy in a glass by 1.4 eV (23%). Both used only PET-MAD. Further starts from another learned potential lowered 5 of 50 cases by over 0.1 eV, by a median of 0.4 eV (19%) and up to 4.8, and the method says whether this case had those. No search annealed, so a lower form can still be missed, above all in a glass.", "notes": ["In HSE06 the bonding also changed over 5 Å from the defect (Ti1–O269, Hf265–O270, Ti15–O275 and Ti84–O98), which is particular to this model, and the bands' shifts include that dipole.", "With a free spin HSE06 makes a false magnet of this electrode (0.12 μB on its average atom), so its values here have no spin.", "In LAK and r²SCAN the spins of far atoms differ from the clean stack's, which adds noise to that energy.", "Only places within 3 to 4 Å of one void were tried."], "conventions": "A formation energy exchanges atoms with O₂ molecules. Edges and peaks count from the Fermi level, and the near atoms' places from the defect, with z rising through the oxide from interface 1 to 2. The barrier runs from the Fermi level to the oxide's conduction edge, and HSE06's is for its own relaxed stack. The bands' shift fades towards a far electrode because the two are shorted. A peak is one in the density of Kohn–Sham states on the oxide's atoms near the defect, between −5 and +2.8 eV, and isn't a charge transition level. An orbital of both spins that lay wholly on those atoms would count as two states. The defect's charge state counts from the clean site, and is inferred from the count of electrons, the spin and the electrode's gain of Bader electrons, where those agree. Other charge states are given if they were found within 0.7 eV in r²SCAN, or 0.35 in HSE06. The electrode's gain is a tenth to four fifths of the charge, since the oxide's polarisation offsets part of it, and its outer layer can take part.", "formation_energy_eV": {"HSE06": -5.44, "LAK": -5.55, "r²SCAN": -5.6}, "inferred_charge_state": {"HSE06": "−2", "LAK": "not clear", "r²SCAN": "not clear"}, "other_charge_states_found_eV_higher": {"LAK": {"−2": 0.2}, "r²SCAN": {"−2": 0.11}}, "electron_barrier_of_the_clean_interface_eV": {"HSE06": 0.84, "LAK": 0.69, "r²SCAN": 0.57}, "agreement_of_the_functionals": {"formation_energy": "the same sign in all, with a spread of 0.16 eV, or 3% of its mean size"}, "relaxed_structure": {"HSE06": {"bonds_angstrom": {"O277": {"Hf144": 2.09, "Hf115": 2.12, "Hf141": 2.16, "Hf111": 2.79}}, "new_bonds_between_host_atoms_angstrom": {"Ti1–O269": 2.26, "Al87–O135": 1.87, "Hf111–O135": 2.02, "Hf265–O270": 2.44}, "broken_bonds_angstrom": {"Ti15–O275": 3.03, "Ti84–O98": 2.76, "O135–Hf141": 3.66, "O135–Hf144": 4.46}, "largest_move_of_a_host_atom_angstrom": {"within 5 Å": 2.86, "beyond": 0.68}, "near_atoms_angstrom": {"O277": [0.0, 0.0, 0.0], "Hf144": [1.8, 0.4, 0.99], "Hf115": [0.4, -1.27, -1.64], "Hf141": [-1.98, -0.62, 0.6], "O124": [2.29, -1.15, -0.52], "O121": [-1.58, -1.73, -1.17], "O126": [-2.36, 1.26, -0.6], "Hf111": [-0.81, 2.03, -1.73], "O150": [0.9, 2.23, 1.45], "O135": [-0.7, 0.26, -2.71], "O165": [0.67, 0.04, 2.77], "O156": [-1.9, 1.01, 1.99], "O151": [-1.45, -2.39, 1.43], "O120": [0.86, 2.86, -1.17], "O130": [0.7, -3.2, -0.34], "O105": [1.8, -0.37, -2.81], "O129": [3.05, 1.37, -0.42]}}, "r²SCAN": {"bonds_angstrom": {"O277": {"Hf144": 2.07, "Hf115": 2.11, "Hf141": 2.14}}, "new_bonds_between_host_atoms_angstrom": {"Al87–O135": 1.86, "Hf111–O135": 2.05}, "broken_bonds_angstrom": {"O135–Hf141": 3.62, "O135–Hf144": 4.45}, "largest_move_of_a_host_atom_angstrom": {"within 5 Å": 2.78, "beyond": 0.21}}}, "other_minima_without_the_electronic_search": {"HSE06": [{"eV_higher": 0.22, "bonded_to": "three Hf"}], "r²SCAN": [{"eV_higher": 0.11, "bonded_to": "three Hf"}]}, "electrons": {"HSE06": {"oxide_edges_nearest_the_defect_in_the_clean_stack_eV": {"valence": -4.84, "conduction": 0.84}, "those_edges_as_the_layer_of_defects_shifts_them_eV": {"valence": -4.76, "conduction": 0.92}, "peaks_that_it_adds_in_that_gap": "none found", "bader_electrons_gained_by_the_electrode": -0.84, "bader_charges": {"O277": -1.4, "Hf144": 2.78, "Hf115": 2.76, "Hf141": 2.77, "Hf111": 2.65}, "their_changes_from_the_clean_stack": {"Hf144": 0.0, "Hf115": 0.06, "Hf141": 0.0, "Hf111": 0.46}, "shift_of_the_oxide's_bands_eV_by_distance_from_that_interface": {"4 Å": 0.07, "8 Å": 0.07, "10 Å": 0.06, "13 Å": 0.05, "15 Å": 0.02}}, "LAK": {"oxide_edges_nearest_the_defect_in_the_clean_stack_eV": {"valence": -4.11, "conduction": 0.69}, "those_edges_as_the_layer_of_defects_shifts_them_eV": {"valence": -3.99, "conduction": 0.81}, "peaks_that_it_adds_in_that_gap": "none found", "bader_electrons_gained_by_the_electrode": -0.89, "bader_charges": {"O277": -1.4, "Hf144": 2.78, "Hf115": 2.77, "Hf141": 2.78}, "their_changes_from_the_clean_stack": {"Hf144": 0.0, "Hf115": 0.07, "Hf141": 0.0}, "spin_on_the_near_atoms_muB": 0.26, "shift_of_the_oxide's_bands_eV_by_distance_from_that_interface": {"4 Å": 0.11, "8 Å": 0.11, "10 Å": 0.09, "13 Å": 0.06, "15 Å": 0.03}}, "r²SCAN": {"oxide_edges_nearest_the_defect_in_the_clean_stack_eV": {"valence": -4.01, "conduction": 0.57}, "those_edges_as_the_layer_of_defects_shifts_them_eV": {"valence": -3.91, "conduction": 0.68}, "peaks_that_it_adds_in_that_gap": "none found", "bader_electrons_gained_by_the_electrode": -0.86, "bader_charges": {"O277": -1.37, "Hf144": 2.73, "Hf115": 2.72, "Hf141": 2.73}, "their_changes_from_the_clean_stack": {"Hf144": 0.0, "Hf115": 0.07, "Hf141": 0.0}, "spin_on_the_near_atoms_muB": 0.23, "shift_of_the_oxide's_bands_eV_by_distance_from_that_interface": {"4 Å": 0.1, "8 Å": 0.1, "10 Å": 0.08, "13 Å": 0.05, "15 Å": 0.03}}}, "run_times": ["search of the defect's forms with the learned potential PET-MAD (277 atoms): 819 s on 16 vCPUs (AMD EPYC).", "relaxation with r²SCAN (276 atoms): 187 s on 16 vCPUs (AMD EPYC).", "single point with r²SCAN, 4 runs (276 to 277 atoms): 1,720 to 3,830 s each on 32 vCPUs (AMD EPYC, AMD EPYC 9755).", "relaxation with r²SCAN, 6 runs (276 to 277 atoms): 1,048 to 3,096 s each on 32 vCPUs (AMD EPYC, AMD EPYC 9755, Intel Xeon).", "relaxations with a learned potential, and not DFT (277 atoms): 12 s on one shared H100.", "single point with r²SCAN (276 atoms): 109 s on one H200.", "single point with r²SCAN (277 atoms): 2,356 s on 60 vCPUs (AMD EPYC).", "single point with HSE06, 3 runs (276 atoms): 100 to 821 s each on one H200.", "relaxation with HSE06 (276 atoms): 51 s on one H200.", "relaxation with HSE06, 3 runs (277 atoms): 456 to 5,644 s each on 32 vCPUs (AMD EPYC 9755, Intel Xeon).", "run in the DFT code that needed a larger machine, 2 runs (277 atoms): 1,654 to 2,269 s each on 32 vCPUs (AMD EPYC, Intel Xeon).", "single point with HSE06, 2 runs (277 atoms): 97 to 101 s each on one H100.", "relaxation with HSE06 (276 atoms): 41 s on one H100.", "single point with LAK, 3 runs (276 to 277 atoms): 1,757 to 4,185 s each on 32 vCPUs (AMD EPYC, AMD EPYC 9755)."]}